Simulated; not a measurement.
{"formula": "Sc6NiAg2", "space_group": "Amm2", "property": "Bader charges", "method": {"name": "r²SCAN, with Bader's analysis of the density", "program": "our DFT code", "known_error": "In our tests on over 100 crystals, our DFT code's and VASP's mean charges of an element differed by 0.01 e in the median, and by about 0.3 e at most, in perchlorates, where our DFT code's match a calculation with all the electrons."}, "notes": ["Sites are numbered by element in the order of the structure's list, and are given only where an element's atoms differ by 0.05 e or more.", "A Bader charge is not an oxidation state: in a salt it's usually smaller, and in an alloy it also counts how the atoms share the space.", "Our own script averages the atoms' charges, and gives any maximum of the density on a bond between two like atoms of a non-metal or metalloid to those atoms.", "Electrons between the atoms, as in an electride, count as an atom's unless the density has a maximum there.", "The remaining notes are on the crystal's structure and ground state.", "r²SCAN can give a metal moments that are too large, or that the real one lacks, and can choose the wrong order."], "values": {"mean_charges_e": {"Sc": 1.21, "Ni": -2.89, "Ag": -2.19}, "charges_of_unlike_sites_e": {"Sc1": 1.28, "Sc2": 1.13, "Sc3": 1.23, "Sc4": 1.2}, "mean_basin_volumes_Å3": {"Sc": 14.8, "Ni": 31.1, "Ag": 34.7}}, "structure": {"cell": {"a": 3.444, "b": 14.379, "c": 7.654}, "sites": [["Sc", "2a", 0, 0, 0], ["Sc", "2b", 0.5, 0, 0.366], ["Sc", "4d", 0, 0.1941, 0.3798], ["Sc", "4e", 0.5, 0.1245, 0.7147], ["Ni", "2a", 0, 0, 0.6234], ["Ag", "4e", 0.5, 0.1676, 0.0831]], "relaxed_in": "r²SCAN", "starting_structure": "a calculated one from the Alexandria database"}, "ground_state": {"method": "r²SCAN", "program": "our DFT code", "energy_above_hull_meV_per_atom": 68, "magnetic_order": "ferromagnetic"}, "run_times": {"this_property": ["Our DFT code, r²SCAN single point with Bader charges (9 atoms, 448 k-points, spin-polarised): 60 s on 16 vCPUs (AMD EPYC)."]}}